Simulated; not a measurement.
{"formula": "PbU2S5", "space_group": "P2_1/c", "property": "effective masses", "method": {"name": "r²SCAN without spin–orbit coupling or phonons, as the bare bands' conductivity masses, averaged over each edge's carriers at 300 K", "program": "The DFT code and BoltzTraP2 26.3.1"}, "notes": ["A carrier's mass is the harmonic mean over directions.", "The distance to the next band is the least at one k-point, among the states within 0.1 eV of the edge.", "A density-of-states mass is that of one band with both spins which would hold as many carriers.", "The moments are held in their order, which a real crystal may have lost at 300 K. Another order, even of nearly the same energy, can halve or double a heavy mass.", "Values are capped at 50 mₑ. A heavier mass is only rough, and the interpolation's noise can make it far too light.", "In reality an actinide's 5f bands are much changed by spin–orbit coupling and by correlation, which are left out, so the figures for any edge that is made of them are only a rough guide.", "Coordinates of k are in the reciprocal axes of the conventional cell.", "The remaining notes are on the crystal's structure and ground state.", "A partly filled 5f shell has several states in r²SCAN, and a calculation can end in one that is up to 0.1 eV per atom above the lowest, with another gap and another ranking of the magnetic orders.", "The ground state's moments on uranium are the spins alone, without the orbital moments that spin–orbit coupling brings. The real moments on uranium, and their order, may be quite different, or they may vanish.", "r²SCAN puts the filled 5f levels of uranium too high and the empty ones too low, so the real gap may be much wider than r²SCAN's.", "r²SCAN can choose the wrong magnetic order, or give one to a crystal that really has none."], "caution": "Some of these results are doubtful; see the notes after them.", "structure": {"cell": {"a": 8.318, "b": 7.587, "c": 11.813, "beta": 90.25}, "sites": [["Pb", "4e", 0.0242, 0.0052, 0.3194], ["U", "4e", 0.2546, 0.5757, 0.5064], ["U", "4e", 0.4973, 0.0174, 0.6789], ["S", "4e", 0.036, 0.1566, 0.912], ["S", "4e", 0.2728, 0.6966, 0.2824], ["S", "4e", 0.2787, 0.1588, 0.1861], ["S", "4e", 0.2853, 0.5448, 0.9995], ["S", "4e", 0.4548, 0.1588, 0.9007]], "relaxed_in": "r²SCAN", "starting_structure": "a calculated one from the Materials Project"}, "values": {"electron_mass_mₑ": 13, "electron_masses_by_direction_mₑ": {"at 4° from the normal to the ab plane": 8.1, "along b": 12, "at 4° from a": 37}, "electron_density_of_states_mass_mₑ": 11, "effective_density_of_conduction_states_at_300_K_per_cm3": 8.6e+20, "conduction_bottom_at": "zone-boundary point k = (0, 0.5, 0.5)", "distance_to_the_next_conduction_band_of_its_spin_eV": 0.0, "distance_to_the_conduction_bottom_of_the_other_spin_eV": 0.82, "hole_mass_mₑ": 4.5, "hole_masses_by_direction_mₑ": {"at 2° from a": 1.6, "at 2° from the normal to the ab plane": 46, "along b": "over 50"}, "hole_density_of_states_mass_mₑ": 6.3, "effective_density_of_valence_states_at_300_K_per_cm3": 3.9e+20, "valence_top_at": "near k = (0.06, 0, 0.45)", "distance_to_the_next_valence_band_of_its_spin_eV": 0.0, "distance_to_the_valence_top_of_the_other_spin_eV": 1.0}, "ground_state": {"method": "r²SCAN", "program": "dft", "energy_above_hull_meV_per_atom": 0, "magnetic_order": "ferromagnetic"}, "notes_on_the_results": {"notes": ["Two bands of one spin meet at the conduction bottom, to within 5 meV.", "The valence band comes within 0.02 eV of its top at Γ too.", "Holes, whose edge lies at a point near k = (0.06, 0, 0.45): 1.61 mₑ at 2° from a, 46.1 at 2° from the normal to the ab plane and 50 along b, with a harmonic mean of 4.53. Their band comes within 0.02 eV of that edge at Γ. Their density-of-states mass, that of one band with both spins which would hold as many carriers as all their valleys do, is 6.27 mₑ. At the edge's own wavevector, the next band of its spin lies 0.03 eV lower. Among the states within 0.1 eV of the edge, that vertical distance falls to zero. The other spin's edge lies about 1.00 eV lower.", "HSE06 puts the conduction bottom at Γ, so the electrons' masses may differ from these.", "HSE06 puts the valence top at Γ, so the holes' masses may differ from these.", "The gap of these bands, 0.26 eV, is well under HSE06's, 1.88, so their edges may be other states than the real ones, or have other shapes.", "The remaining notes are on the crystal's structure and ground state.", "The ground state's band edges weren't searched for again with spin–orbit coupling, so its gap with that may be too wide."], "on_the_method": {"known_error": "We have no test on magnets or on bands as narrow as its electrons' and holes', whose masses depend strongly on the functional, and whose real carriers often hop as small polarons."}}, "run_times": {"this_property": ["r²SCAN single point with band energies, 9 runs (32 atoms, 60 k-points, spin-polarised): from 57 s (bands at 2 k-points) to 2.9 min (bands at 160 k-points) on 16 vCPUs (AMD EPYC), summing to 19 min.", "BoltzTraP2, band interpolation and Boltzmann transport (32 atoms, 21 bands, 451 irreducible k-points): 11 s on 4 vCPUs (AMD EPYC).", "Together these used 5.0 vCPU-hours."]}}